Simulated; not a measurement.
{"formula": "Zr3V3C", "space_group": "Fd-3m", "property": "a calculation that gave no result", "of": {"calculation": "a slab", "settings": {"faces": 3, "most_electrons": 2100, "hybrid_electrons": 1200, "states": true, "thickness": 12, "hybrid": false}, "face": "(1 1 0)", "cut": "1 of 2"}, "method": {"name": "a slab, for the crystal as relaxed in r²SCAN", "program": "dft"}, "notes": ["The remaining notes are on the crystal's structure and ground state.", "r²SCAN can give a metal moments that are too large, or that the real one lacks, and can choose the wrong order."], "caution": "The crystal's structure or ground state is in some doubt; see the notes after the results.", "structure": {"origin_choice": 2, "cell": {"a": 12.302}, "sites": [["Zr", "48f", 0.4359, 0.125, 0.125], ["V", "16c", 0, 0, 0], ["V", "32e", 0.2012, 0.2012, 0.2012], ["C", "16d", 0.5, 0.5, 0.5]], "relaxed_in": "r²SCAN", "starting_structure": "a calculated one from the Materials Project"}, "ground_state": {"method": "r²SCAN", "program": "dft", "energy_above_hull_meV_per_atom": 87, "magnetic_order": "antiferromagnetic"}, "notes_on_the_results": {"notes": ["The slab of (1 1 0) gave no values. A run needed more time or memory than it was given.", "The remaining notes are on the crystal's structure and ground state.", "In its magnetic order, a distortion strains the crystal by up to 0.7% and shifts atoms by up to 0.01 Å, which is averaged out in the structure that is given."]}, "run_times": {"this_calculation": ["The learned potential PET-OMat, first guess at the structure, which DFT may not use (28 atoms): 14 s on 4 vCPUs (AMD EPYC).", "The learned potential PET-OMat, screening and relaxations of candidate slabs, 4 runs: from 47 s (at most 96 atoms, 1 face) to 2.1 min (at most 96 atoms, 4 faces) on 16 vCPUs, summing to 5.6 min.", "r²SCAN relaxation in a fixed cell, with its SCF unconverged, 2 runs (56 atoms, 25 k-points, spin-polarised, cell with vacuum): 36 to 95 min each on 16 vCPUs (AMD EPYC).", "r²SCAN relaxation in a fixed cell, unfinished (56 atoms, 25 k-points, spin-polarised, cell with vacuum): 5.0 h on 32 vCPUs (AMD EPYC).", "r²SCAN relaxation in a fixed cell, unfinished, 3 runs (spin-polarised, cell with vacuum): from 6.7 h (56 atoms, 25 k-points) to 8.3 h (84 atoms, 15 k-points) on 16 vCPUs (AMD EPYC), summing to 23 h.", "r²SCAN relaxation in a fixed cell, out of memory (56 atoms, 25 k-points, spin-polarised, cell with vacuum): 5 s on 32 vCPUs (AMD EPYC).", "Together these used 568 vCPU-hours."]}}